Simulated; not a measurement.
{"formula": "Rh6GeB3", "space_group": "P2_1/m", "property": "plasma frequency and Fermi velocity", "method": {"name": "r²SCAN", "program": "The DFT code and BoltzTraP2 26.3.1", "known_error": "In our tests on 28 metals, its plasma frequencies missed the measured ones by 13% in the median and were mostly too high, most of all in the magnets Fe and FeSn, at 1.7 and 2.6 times the measured."}, "notes": ["BoltzTraP2 interpolated the bands from 1727 irreducible k-points. The sums over the Fermi surface are at 300 K, without spin–orbit coupling. The plasma frequency is Drude's, unscreened. All electrons are taken to have one mean free path λ, which isn't calculated. Correlations that make electrons heavier are left out."], "values": {"plasma_frequency_eV": 2.29, "rms_fermi_velocity_1e5_m_per_s": 1.91, "resistivity_times_mean_free_path_1e-16_ohm_m2": 20.4, "lowest_plasma_frequency_eV": 1.87, "highest_plasma_frequency_eV": 2.92, "resistivity_times_mean_free_path_along_best_axis_1e-16_ohm_m2": 13.2, "resistivity_times_mean_free_path_along_worst_axis_1e-16_ohm_m2": 29.0}, "structure": {"cell": {"a": 8.699, "b": 3.305, "c": 8.963, "beta": 108.97}, "sites": [["Rh", "2e", 0.0492, 0.25, 0.3928], ["Rh", "2e", 0.1, 0.25, 0.9438], ["Rh", "2e", 0.2644, 0.25, 0.6936], ["Rh", "2e", 0.4453, 0.25, 0.1357], ["Rh", "2e", 0.5893, 0.25, 0.4528], ["Rh", "2e", 0.7784, 0.25, 0.7536], ["Ge", "2e", 0.7041, 0.25, 0.0813], ["B", "2e", 0.0701, 0.25, 0.1667], ["B", "2e", 0.5175, 0.25, 0.6845], ["B", "2e", 0.8364, 0.25, 0.471]], "relaxed_in": "r²SCAN", "starting_structure": "a calculated one from the Alexandria database"}, "ground_state": {"method": "r²SCAN", "program": "dft", "energy_above_hull_meV_per_atom": 47, "magnetic_order": "none"}, "notes_on_the_results": {"notes": ["The plasma frequency is 2.92 eV along b, 1.93 at 11° from the normal to the bc plane and 1.87 at 11° from c, with a root mean square of 2.29. On their own k-mesh, these sums have 0.67 states per eV and atom at the Fermi level.", "The resistivity times λ is 13.2 × 10⁻¹⁶ Ω m² along b, 27.2 at 5° from the normal to the bc plane and 29.0 at 5° from c, with a harmonic mean of 20.4."]}, "run_times": {"this_property": ["r²SCAN single point with band energies, 9 runs (20 atoms, 180 k-points): from 19 s (bands at 96 k-points) to 2.1 min (bands at 576 k-points) on 16 vCPUs, summing to 9.5 min.", "BoltzTraP2, band interpolation and Boltzmann transport, 4 runs (20 atoms, 9 bands): from 6 s (96 irreducible k-points) to 13 s (1,727 irreducible k-points) on 4 vCPUs (AMD EPYC), summing to 32 s.", "Together these used 2.6 vCPU-hours."]}}